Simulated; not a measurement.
{"material": "amorphous ErScO₃ on GaN", "family": "amorphous insulators on GaN and silicon carbide", "design": {"channel": "GaN", "host": "Sc", "guest": "Er", "share": 0.5, "nitrogen": 0}, "what": "one periodic stack of partly crystallised ErScO₃ and GaN(0001), with two interfaces", "formula": "Er21Ga120Sc21H18N120O72", "method": "Quenched from the melt with the learned potential PET-MAD, and partly relaxed in r²SCAN (our DFT code) with the channel's inner planes held. The barriers use this stack's line-up, HSE06 edges for the channel, and dielectric-dependent PBE0 edges for the vibrating glass. The channel is two mirrored halves, whose backs are capped with hydrogen and face each other across a gap.", "check_against_measurements": {"summary": "Barriers for holes were compared with 18 photoemission values from three groups, mostly of simple oxides on GaN. A change of insulator within one group's values was 0.63 eV off, against 1.03 eV for predicting no change, but among the metal oxides alone it was hardly better than predicting no change. Barriers for electrons failed the same check (1.6 eV off, no better than no change), and oxynitrides, the interface's own dipole and the other properties are unchecked.", "properties": {"barrier for holes": {"bar": "missed, with an error in a change of 0.63 eV, where 0.5 was allowed and predicting no change gives 1.03", "least_change_taken_as_resolved": "0.65 eV"}}, "failed": {"barrier for electrons": "an error in a change of 1.63 eV, against a bar of 0.50 and 1.60 for predicting no change"}}, "known_limit": "Against 12 measured cases on GaN and SiC, ten of this method's conduction edges were within about 0.8 eV, as often high as low. MgO's was about 3 eV too low, and that of an oxide of Al and Ti 1.5 eV too high. So a change in the barrier for electrons between insulators was no better than predicting none. Where our DFT code holds a lanthanide's 4f shell in the core, it uses pslibrary's PAW files with an added f projector. That projector was set by agreement with VASP, so a repeat in VASP isn't wholly independent.", "caveats": ["The learned potential treated Er as Y. DFT has Er with its 4f shell in the core, so the edges leave out any 4f levels.", "By our own rule, a cell is partly crystallised if its cations' strongest Bragg peak is over half a perfect crystal's. Glassy ones have 0.15 to 0.4 of it, and some lie between.", "The hybrid's gaps of these glasses can miss those of real films by about 2 eV either way. Silica's is 9.9 eV against a measured 8.9 (Afanas'ev and Stesmans, 2000), and MgO's barriers on GaN are 2.3 eV for holes and 0.1 for electrons, against a measured 1.2 and 2.8 (Supardan and colleagues, 2019)."], "quench_ps": 13.8, "partly_crystallised": true, "strongest_bragg_peak_of_the_cations": 0.507, "barriers_ev": {"electrons": 1.277, "holes": 1.237}, "r2scan_gap_at_one_k_point_ev": 2.253, "largest_force_left_ev_angstrom": 0.074, "structure_from_learned_potential": {"lattice_angstrom": [[9.567, 5.524, 0.0], [-9.567, 5.524, 0.0], [0.0, 0.0, 44.887]], "sites_fractional": [["Ga", 1.0, 0.5027, 0.6265], ["Ga", 0.1671, 0.8338, 0.6244], ["Ga", 0.9988, 0.0012, 0.6239], ["Ga", 0.168, 0.3332, 0.6161], ["Ga", 0.3319, 0.6645, 0.6271], ["Ga", 0.3353, 0.168, 0.6218], ["Ga", 0.5019, 0.4974, 0.6264], ["Ga", 0.6658, 0.8341, 0.6261], ["Ga", 0.4978, 0.9998, 0.6258], ["Ga", 0.6668, 0.3335, 0.6256], ["Ga", 0.8351, 0.6693, 0.6259], ["Ga", 0.8315, 0.1697, 0.6273], ["N", 0.167, 0.6645, 0.6111], ["N", 0.3329, 0.9995, 0.61], ["N", 0.1658, 0.166, 0.6087], ["N", 0.3366, 0.5001, 0.6106], ["N", 0.4977, 0.8308, 0.6117], ["N", 0.5032, 0.3355, 0.6098], ["N", 0.6663, 0.6671, 0.6118], ["N", 0.831, 0.0029, 0.6114], ["N", 0.6656, 0.1669, 0.6111], ["N", 0.8341, 0.5011, 0.6114], ["N", 0.0009, 0.8354, 0.6102], ["N", 1.0, 0.3349, 0.6116], ["Ga", 0.1669, 0.6661, 0.5677], ["Ga", 0.3336, 0.9991, 0.5669], ["Ga", 0.1663, 0.1646, 0.5654], ["Ga", 0.3365, 0.5027, 0.5666], ["Ga", 0.4999, 0.8331, 0.568], ["Ga", 0.5015, 0.3345, 0.5669], ["Ga", 0.6671, 0.6671, 0.568], ["Ga", 0.8323, 0.0004, 0.5678], ["Ga", 0.666, 0.1665, 0.5677], ["Ga", 0.8332, 0.5003, 0.5678], ["Ga", 0.0001, 0.8331, 0.5671], ["Ga", 0.9973, 0.3334, 0.5668], ["N", 0.0, 0.5, 0.5529], ["N", 0.1667, 0.8333, 0.5529], ["N", 0.0, 0.0, 0.5529], ["N", 0.1667, 0.3333, 0.5529], ["N", 0.3333, 0.6667, 0.5529], ["N", 0.3333, 0.1667, 0.5529], ["N", 0.5, 0.5, 0.5529], ["N", 0.6667, 0.8333, 0.5529], ["N", 0.5, 0.0, 0.5529], ["N", 0.6667, 0.3333, 0.5529], ["N", 0.8333, 0.6667, 0.5529], ["N", 0.8333, 0.1667, 0.5529], ["Ga", 0.0, 0.5, 0.5093], ["Ga", 0.1667, 0.8333, 0.5093], ["Ga", 0.0, 0.0, 0.5093], ["Ga", 0.1667, 0.3333, 0.5093], ["Ga", 0.3333, 0.6667, 0.5093], ["Ga", 0.3333, 0.1667, 0.5093], ["Ga", 0.5, 0.5, 0.5093], ["Ga", 0.6667, 0.8333, 0.5093], ["Ga", 0.5, 0.0, 0.5093], ["Ga", 0.6667, 0.3333, 0.5093], ["Ga", 0.8333, 0.6667, 0.5093], ["Ga", 0.8333, 0.1667, 0.5093], ["N", 0.1667, 0.6667, 0.4951], ["N", 0.3333, 1.0, 0.4951], ["N", 0.1667, 0.1667, 0.4951], ["N", 0.3333, 0.5, 0.4951], ["N", 0.5, 0.8333, 0.4951], ["N", 0.5, 0.3333, 0.4951], ["N", 0.6667, 0.6667, 0.4951], ["N", 0.8333, 1.0, 0.4951], ["N", 0.6667, 0.1667, 0.4951], ["N", 0.8333, 0.5, 0.4951], ["N", 0.0, 0.8333, 0.4951], ["N", 1.0, 0.3333, 0.4951], ["Ga", 0.1667, 0.6667, 0.4515], ["Ga", 0.3333, 1.0, 0.4515], ["Ga", 0.1667, 0.1667, 0.4515], ["Ga", 0.3333, 0.5, 0.4515], ["Ga", 0.5, 0.8333, 0.4515], ["Ga", 0.5, 0.3333, 0.4515], ["Ga", 0.6667, 0.6667, 0.4515], ["Ga", 0.8333, 1.0, 0.4515], ["Ga", 0.6667, 0.1667, 0.4515], ["Ga", 0.8333, 0.5, 0.4515], ["Ga", 0.0, 0.8333, 0.4515], ["Ga", 1.0, 0.3333, 0.4515], ["N", 0.0, 0.5, 0.4372], ["N", 0.1667, 0.8333, 0.4372], ["N", 0.0, 0.0, 0.4372], ["N", 0.1667, 0.3333, 0.4372], ["N", 0.3333, 0.6667, 0.4372], ["N", 0.3333, 0.1667, 0.4372], ["N", 0.5, 0.5, 0.4372], ["N", 0.6667, 0.8333, 0.4372], ["N", 0.5, 0.0, 0.4372], ["N", 0.6667, 0.3333, 0.4372], ["N", 0.8333, 0.6667, 0.4372], ["N", 0.8333, 0.1667, 0.4372], ["Ga", 0.0, 0.5, 0.3936], ["Ga", 0.1667, 0.8333, 0.3936], ["Ga", 0.0, 0.0, 0.3936], ["Ga", 0.1667, 0.3333, 0.3936], ["Ga", 0.3333, 0.6667, 0.3936], ["Ga", 0.3333, 0.1667, 0.3936], ["Ga", 0.5, 0.5, 0.3936], ["Ga", 0.6667, 0.8333, 0.3936], ["Ga", 0.5, 0.0, 0.3936], ["Ga", 0.6667, 0.3333, 0.3936], ["Ga", 0.8333, 0.6667, 0.3936], ["Ga", 0.8333, 0.1667, 0.3936], ["N", 0.1667, 0.6667, 0.3794], ["N", 0.3333, 1.0, 0.3794], ["N", 0.1667, 0.1667, 0.3794], ["N", 0.3333, 0.5, 0.3794], ["N", 0.5, 0.8333, 0.3794], ["N", 0.5, 0.3333, 0.3794], ["N", 0.6667, 0.6667, 0.3794], ["N", 0.8333, 1.0, 0.3794], ["N", 0.6667, 0.1667, 0.3794], ["N", 0.8333, 0.5, 0.3794], ["N", 0.0, 0.8333, 0.3794], ["N", 1.0, 0.3333, 0.3794], ["H", 0.3333, 1.0, 0.3566], ["H", 0.1667, 0.1667, 0.3566], ["H", 0.3333, 0.5, 0.3566], ["H", 0.5, 0.8333, 0.3566], ["H", 0.6667, 0.6667, 0.3566], ["H", 0.6667, 0.1667, 0.3566], ["H", 0.8333, 0.5, 0.3566], ["H", 0.0, 0.8333, 0.3566], ["H", 1.0, 0.3333, 0.3566], ["Ga", 0.0026, 0.4999, 0.9999], ["Ga", 0.1678, 0.8316, 0.0013], ["Ga", 0.0016, 0.0053, 0.0012], ["Ga", 0.17, 0.3327, 0.9995], ["Ga", 0.337, 0.6673, 0.9991], ["Ga", 0.3337, 0.1592, 0.9997], ["Ga", 0.5019, 0.499, 0.9996], ["Ga", 0.6666, 0.8308, 0.9988], ["Ga", 0.5015, 0.9994, 0.9993], ["Ga", 0.6693, 0.3331, 0.9993], ["Ga", 0.8316, 0.6627, 0.0028], ["Ga", 0.8363, 0.168, 0.9995], ["N", 0.1694, 0.6651, 0.0142], ["N", 0.3353, 0.9961, 0.015], ["N", 0.1703, 0.1679, 0.0145], ["N", 0.3356, 0.4995, 0.0136], ["N", 0.5016, 0.8327, 0.0139], ["N", 0.5012, 0.3318, 0.0134], ["N", 0.6649, 0.6654, 0.0147], ["N", 0.8312, 0.999, 0.0139], ["N", 0.6686, 0.1666, 0.0136], ["N", 0.8361, 0.498, 0.015], ["N", 1.0, 0.8349, 0.0142], ["N", 0.0032, 0.3323, 0.0141], ["Ga", 0.1673, 0.6662, 0.0577], ["Ga", 0.3341, 0.9998, 0.058], ["Ga", 0.1677, 0.1674, 0.0578], ["Ga", 0.3337, 0.5, 0.0574], ["Ga", 0.5002, 0.8333, 0.0573], ["Ga", 0.5003, 0.3333, 0.0573], ["Ga", 0.6657, 0.6667, 0.058], ["Ga", 0.8324, 0.9997, 0.0576], ["Ga", 0.6669, 0.1666, 0.0573], ["Ga", 0.8338, 0.499, 0.0581], ["Ga", 0.0004, 0.834, 0.058], ["Ga", 0.0005, 0.333, 0.0576], ["N", 0.0, 0.5, 0.0721], ["N", 0.1667, 0.8333, 0.0721], ["N", 0.0, 0.0, 0.0721], ["N", 0.1667, 0.3333, 0.0721], ["N", 0.3333, 0.6667, 0.0721], ["N", 0.3333, 0.1667, 0.0721], ["N", 0.5, 0.5, 0.0721], ["N", 0.6667, 0.8333, 0.0721], ["N", 0.5, 0.0, 0.0721], ["N", 0.6667, 0.3333, 0.0721], ["N", 0.8333, 0.6667, 0.0721], ["N", 0.8333, 0.1667, 0.0721], ["Ga", 0.0, 0.5, 0.1157], ["Ga", 0.1667, 0.8333, 0.1157], ["Ga", 0.0, 0.0, 0.1157], ["Ga", 0.1667, 0.3333, 0.1157], ["Ga", 0.3333, 0.6667, 0.1157], ["Ga", 0.3333, 0.1667, 0.1157], ["Ga", 0.5, 0.5, 0.1157], ["Ga", 0.6667, 0.8333, 0.1157], ["Ga", 0.5, 0.0, 0.1157], ["Ga", 0.6667, 0.3333, 0.1157], ["Ga", 0.8333, 0.6667, 0.1157], ["Ga", 0.8333, 0.1667, 0.1157], ["N", 0.1667, 0.6667, 0.13], ["N", 0.3333, 1.0, 0.13], ["N", 0.1667, 0.1667, 0.13], ["N", 0.3333, 0.5, 0.13], ["N", 0.5, 0.8333, 0.13], ["N", 0.5, 0.3333, 0.13], ["N", 0.6667, 0.6667, 0.13], ["N", 0.8333, 1.0, 0.13], ["N", 0.6667, 0.1667, 0.13], ["N", 0.8333, 0.5, 0.13], ["N", 0.0, 0.8333, 0.13], ["N", 1.0, 0.3333, 0.13], ["Ga", 0.1667, 0.6667, 0.1736], ["Ga", 0.3333, 1.0, 0.1736], ["Ga", 0.1667, 0.1667, 0.1736], ["Ga", 0.3333, 0.5, 0.1736], ["Ga", 0.5, 0.8333, 0.1736], ["Ga", 0.5, 0.3333, 0.1736], ["Ga", 0.6667, 0.6667, 0.1736], ["Ga", 0.8333, 1.0, 0.1736], ["Ga", 0.6667, 0.1667, 0.1736], ["Ga", 0.8333, 0.5, 0.1736], ["Ga", 0.0, 0.8333, 0.1736], ["Ga", 1.0, 0.3333, 0.1736], ["N", 0.0, 0.5, 0.1878], ["N", 0.1667, 0.8333, 0.1878], ["N", 0.0, 0.0, 0.1878], ["N", 0.1667, 0.3333, 0.1878], ["N", 0.3333, 0.6667, 0.1878], ["N", 0.3333, 0.1667, 0.1878], ["N", 0.5, 0.5, 0.1878], ["N", 0.6667, 0.8333, 0.1878], ["N", 0.5, 0.0, 0.1878], ["N", 0.6667, 0.3333, 0.1878], ["N", 0.8333, 0.6667, 0.1878], ["N", 0.8333, 0.1667, 0.1878], ["Ga", 0.0, 0.5, 0.2314], ["Ga", 0.1667, 0.8333, 0.2314], ["Ga", 0.0, 0.0, 0.2314], ["Ga", 0.1667, 0.3333, 0.2314], ["Ga", 0.3333, 0.6667, 0.2314], ["Ga", 0.3333, 0.1667, 0.2314], ["Ga", 0.5, 0.5, 0.2314], ["Ga", 0.6667, 0.8333, 0.2314], ["Ga", 0.5, 0.0, 0.2314], ["Ga", 0.6667, 0.3333, 0.2314], ["Ga", 0.8333, 0.6667, 0.2314], ["Ga", 0.8333, 0.1667, 0.2314], ["N", 0.1667, 0.6667, 0.2457], ["N", 0.3333, 1.0, 0.2457], ["N", 0.1667, 0.1667, 0.2457], ["N", 0.3333, 0.5, 0.2457], ["N", 0.5, 0.8333, 0.2457], ["N", 0.5, 0.3333, 0.2457], ["N", 0.6667, 0.6667, 0.2457], ["N", 0.8333, 1.0, 0.2457], ["N", 0.6667, 0.1667, 0.2457], ["N", 0.8333, 0.5, 0.2457], ["N", 0.0, 0.8333, 0.2457], ["N", 1.0, 0.3333, 0.2457], ["H", 0.3333, 1.0, 0.2684], ["H", 0.1667, 0.1667, 0.2684], ["H", 0.3333, 0.5, 0.2684], ["H", 0.5, 0.8333, 0.2684], ["H", 0.6667, 0.6667, 0.2684], ["H", 0.6667, 0.1667, 0.2684], ["H", 0.8333, 0.5, 0.2684], ["H", 0.0, 0.8333, 0.2684], ["H", 1.0, 0.3333, 0.2684], ["O", 0.5318, 0.354, 0.9022], ["Sc", 0.902, 0.7639, 0.8056], ["Er", 0.3072, 0.3479, 0.7502], ["O", 0.1756, 0.1941, 0.901], ["Sc", 0.9977, 0.5398, 0.7535], ["O", 0.5032, 0.49, 0.8472], ["O", 0.3291, 0.1378, 0.9597], ["O", 0.5006, 0.485, 0.6675], ["O", 0.9939, 0.5006, 0.6683], ["O", 0.2222, 0.7466, 0.8508], ["O", 0.8375, 0.6681, 0.8482], ["O", 0.9932, 0.9803, 0.8471], ["O", 0.849, 0.5268, 0.7204], ["O", 0.0107, 0.3429, 0.9103], ["O", 0.5205, 0.3918, 0.7312], ["O", 0.2997, 0.1643, 0.7768], ["Sc", 0.1719, 0.5073, 0.9343], ["O", 0.6615, 0.1868, 0.7216], ["Er", 0.3505, 0.2979, 0.9333], ["O", 0.955, 0.4399, 0.8438], ["Sc", 0.296, 0.3833, 0.8647], ["O", 0.6414, 0.3491, 0.7823], ["O", 0.4808, 0.045, 0.8091], ["Sc", 0.0137, 0.1719, 0.9328], ["Er", 0.1571, 0.4655, 0.6968], ["Sc", 0.7787, 0.3359, 0.8162], ["O", 0.0094, 0.4882, 0.959], ["Er", 0.5023, 0.1516, 0.7557], ["Er", 0.8061, 0.8459, 0.8719], ["O", 0.8607, 0.0348, 0.901], ["O", 0.7464, 0.0616, 0.7802], ["Er", 0.7224, 0.8607, 0.7623], ["O", 0.3948, 0.4555, 0.7922], ["O", 0.9211, 0.3716, 0.783], ["Sc", 0.5093, 0.6664, 0.9314], ["O", 0.3425, 0.1031, 0.7164], ["Er", 0.286, 0.8415, 0.8078], ["O", 0.6552, 0.8217, 0.9573], ["Sc", 0.3478, 0.7205, 0.7516], ["O", 0.3346, 0.549, 0.7301], ["Er", 0.1067, 0.1162, 0.811], ["O", 0.6925, 0.3544, 0.9584], ["O", 0.1538, 0.8238, 0.9603], ["Sc", 0.333, 0.6857, 0.8764], ["Er", 0.1217, 0.4464, 0.8112], ["O", 0.0577, 0.8849, 0.7124], ["Sc", 0.8112, 0.3477, 0.6955], ["O", 0.0096, 0.0243, 0.6641], ["Er", 0.8587, 0.8586, 0.6943], ["O", 0.4912, 0.9901, 0.6663], ["O", 0.1704, 0.8199, 0.6649], ["Sc", 0.6254, 0.9855, 0.8152], ["O", 0.6722, 0.6581, 0.9039], ["O", 0.0262, 0.8429, 0.8946], ["O", 0.1226, 0.8876, 0.8046], ["O", 0.4892, 0.823, 0.9052], ["Er", 0.1464, 0.949, 0.7569], ["O", 0.3247, 0.6236, 0.667], ["O", 0.5055, 0.9932, 0.9582], ["O", 0.5082, 0.5008, 0.9567], ["Sc", 0.1695, 0.0371, 0.8764], ["Er", 0.9101, 0.2275, 0.8699], ["O", 0.1913, 0.2758, 0.7064], ["Er", 0.0113, 0.6403, 0.8737], ["O", 0.6715, 0.8373, 0.668], ["O", 0.3237, 0.9048, 0.7553], ["O", 0.4919, 0.8364, 0.7188], ["O", 0.6604, 0.3391, 0.6669], ["Er", 0.9835, 0.8342, 0.9413], ["O", 0.1569, 0.6636, 0.7193], ["Sc", 0.0059, 0.6757, 0.6903], ["O", 0.9703, 0.3643, 0.7251], ["Er", 0.671, 0.0215, 0.6947], ["O", 0.6899, 0.6705, 0.7891], ["O", 0.8466, 0.1758, 0.9574], ["O", 0.9989, 0.0191, 0.9598], ["O", 0.3324, 0.1847, 0.6619], ["Sc", 0.686, 0.5087, 0.9353], ["Er", 0.3238, 0.878, 0.9303], ["Sc", 0.5116, 0.6383, 0.8155], ["O", 0.3155, 0.5614, 0.8414], ["O", 0.9425, 0.9372, 0.7791], ["Er", 0.5072, 0.6517, 0.696], ["O", 0.8201, 0.6569, 0.9619], ["Er", 0.3274, 0.8969, 0.6997], ["O", 0.1827, 0.6291, 0.7813], ["Sc", 0.7083, 0.545, 0.7526], ["O", 0.4919, 0.785, 0.787], ["O", 0.6436, 0.8306, 0.8394], ["Sc", 0.6648, 0.5106, 0.8711], ["Sc", 0.4943, 0.3175, 0.6887], ["O", 0.1785, 0.3331, 0.9571], ["O", 0.6391, 0.347, 0.845], ["O", 0.3418, 0.6599, 0.9574], ["Sc", 0.1778, 0.1028, 0.6906], ["O", 0.9119, 0.6438, 0.7735], ["O", 0.6951, 0.7032, 0.7266], ["Sc", 0.9108, 0.2065, 0.7557], ["O", 0.7355, 0.1594, 0.8395], ["O", 0.826, 0.198, 0.6675], ["Er", 0.468, 0.3203, 0.8132], ["O", 0.2943, 0.1949, 0.8449], ["Sc", 0.8443, 0.3519, 0.933], ["Er", 0.6742, 0.0014, 0.931], ["O", 0.3375, 0.0231, 0.8935], ["O", 0.1825, 0.6608, 0.9063], ["O", 0.7148, 0.1892, 0.9031], ["O", 0.1029, 0.2829, 0.8427], ["O", 0.3355, 0.5152, 0.9025], ["O", 0.8266, 0.5035, 0.9044], ["Er", 0.5455, 0.1816, 0.8787], ["O", 0.0941, 0.2638, 0.7765], ["O", 0.8326, 0.0153, 0.7248], ["O", 0.8609, 0.6939, 0.6662]]}, "structure_after_r2scan": {"lattice_angstrom": [[9.567, 5.524, 0.0], [-9.567, 5.524, 0.0], [0.0, 0.0, 44.887]], "sites_fractional": [["Ga", 0.9988, 0.5023, 0.6273], ["Ga", 0.1663, 0.8334, 0.6255], ["Ga", 0.9973, 0.0004, 0.6246], ["Ga", 0.1671, 0.3328, 0.6169], ["Ga", 0.3303, 0.6631, 0.6276], ["Ga", 0.334, 0.1676, 0.6227], ["Ga", 0.5009, 0.4981, 0.6267], ["Ga", 0.6646, 0.8339, 0.6268], ["Ga", 0.4963, 0.9991, 0.6268], ["Ga", 0.6657, 0.3335, 0.6262], ["Ga", 0.8343, 0.6695, 0.6265], ["Ga", 0.8294, 0.1687, 0.628], ["N", 0.1659, 0.6645, 0.6117], ["N", 0.332, 0.9993, 0.6106], ["N", 0.1647, 0.1652, 0.6093], ["N", 0.3357, 0.4999, 0.6107], ["N", 0.4965, 0.8306, 0.6122], ["N", 0.5017, 0.3353, 0.6104], ["N", 0.666, 0.6675, 0.6121], ["N", 0.8299, 0.0025, 0.6119], ["N", 0.6639, 0.1663, 0.6115], ["N", 0.8333, 0.5011, 0.6119], ["N", 0.0005, 0.8352, 0.6107], ["N", 0.9986, 0.3343, 0.6121], ["Ga", 0.1667, 0.6663, 0.5681], ["Ga", 0.3335, 0.999, 0.5674], ["Ga", 0.1662, 0.1646, 0.5659], ["Ga", 0.3362, 0.5026, 0.5668], ["Ga", 0.4996, 0.8332, 0.5684], ["Ga", 0.5013, 0.3345, 0.5673], ["Ga", 0.6671, 0.6672, 0.5682], ["Ga", 0.832, 0.0003, 0.5681], ["Ga", 0.6656, 0.1664, 0.5681], ["Ga", 0.8331, 0.5004, 0.5681], ["Ga", 0.0001, 0.833, 0.5675], ["Ga", 0.9971, 0.3334, 0.5671], ["N", 0.0, 0.5, 0.5529], ["N", 0.1667, 0.8333, 0.5529], ["N", 0.0, 0.0, 0.5529], ["N", 0.1667, 0.3333, 0.5529], ["N", 0.3333, 0.6667, 0.5529], ["N", 0.3333, 0.1667, 0.5529], ["N", 0.5, 0.5, 0.5529], ["N", 0.6667, 0.8333, 0.5529], ["N", 0.5, 0.0, 0.5529], ["N", 0.6667, 0.3333, 0.5529], ["N", 0.8333, 0.6667, 0.5529], ["N", 0.8333, 0.1667, 0.5529], ["Ga", 0.0, 0.5, 0.5093], ["Ga", 0.1667, 0.8333, 0.5093], ["Ga", 0.0, 0.0, 0.5093], ["Ga", 0.1667, 0.3333, 0.5093], ["Ga", 0.3333, 0.6667, 0.5093], ["Ga", 0.3333, 0.1667, 0.5093], ["Ga", 0.5, 0.5, 0.5093], ["Ga", 0.6667, 0.8333, 0.5093], ["Ga", 0.5, 0.0, 0.5093], ["Ga", 0.6667, 0.3333, 0.5093], ["Ga", 0.8333, 0.6667, 0.5093], ["Ga", 0.8333, 0.1667, 0.5093], ["N", 0.1667, 0.6667, 0.4951], ["N", 0.3333, 1.0, 0.4951], ["N", 0.1667, 0.1667, 0.4951], ["N", 0.3333, 0.5, 0.4951], ["N", 0.5, 0.8333, 0.4951], ["N", 0.5, 0.3333, 0.4951], ["N", 0.6667, 0.6667, 0.4951], ["N", 0.8333, 1.0, 0.4951], ["N", 0.6667, 0.1667, 0.4951], ["N", 0.8333, 0.5, 0.4951], ["N", 0.0, 0.8333, 0.4951], ["N", 1.0, 0.3333, 0.4951], ["Ga", 0.1667, 0.6667, 0.4515], ["Ga", 0.3333, 1.0, 0.4515], ["Ga", 0.1667, 0.1667, 0.4515], ["Ga", 0.3333, 0.5, 0.4515], ["Ga", 0.5, 0.8333, 0.4515], ["Ga", 0.5, 0.3333, 0.4515], ["Ga", 0.6667, 0.6667, 0.4515], ["Ga", 0.8333, 1.0, 0.4515], ["Ga", 0.6667, 0.1667, 0.4515], ["Ga", 0.8333, 0.5, 0.4515], ["Ga", 0.0, 0.8333, 0.4515], ["Ga", 1.0, 0.3333, 0.4515], ["N", 0.0, 0.5, 0.4372], ["N", 0.1667, 0.8333, 0.4372], ["N", 0.0, 0.0, 0.4372], ["N", 0.1667, 0.3333, 0.4372], ["N", 0.3333, 0.6667, 0.4372], ["N", 0.3333, 0.1667, 0.4372], ["N", 0.5, 0.5, 0.4372], ["N", 0.6667, 0.8333, 0.4372], ["N", 0.5, 0.0, 0.4372], ["N", 0.6667, 0.3333, 0.4372], ["N", 0.8333, 0.6667, 0.4372], ["N", 0.8333, 0.1667, 0.4372], ["Ga", 0.0, 0.5, 0.3936], ["Ga", 0.1667, 0.8333, 0.3936], ["Ga", 0.0, 0.0, 0.3936], ["Ga", 0.1667, 0.3333, 0.3936], ["Ga", 0.3333, 0.6667, 0.3936], ["Ga", 0.3333, 0.1667, 0.3936], ["Ga", 0.5, 0.5, 0.3936], ["Ga", 0.6667, 0.8333, 0.3936], ["Ga", 0.5, 0.0, 0.3936], ["Ga", 0.6667, 0.3333, 0.3936], ["Ga", 0.8333, 0.6667, 0.3936], ["Ga", 0.8333, 0.1667, 0.3936], ["N", 0.1667, 0.6667, 0.3794], ["N", 0.3333, 1.0, 0.3794], ["N", 0.1667, 0.1667, 0.3794], ["N", 0.3333, 0.5, 0.3794], ["N", 0.5, 0.8333, 0.3794], ["N", 0.5, 0.3333, 0.3794], ["N", 0.6667, 0.6667, 0.3794], ["N", 0.8333, 1.0, 0.3794], ["N", 0.6667, 0.1667, 0.3794], ["N", 0.8333, 0.5, 0.3794], ["N", 0.0, 0.8333, 0.3794], ["N", 1.0, 0.3333, 0.3794], ["H", 0.3333, 1.0, 0.3566], ["H", 0.1667, 0.1667, 0.3566], ["H", 0.3333, 0.5, 0.3566], ["H", 0.5, 0.8333, 0.3566], ["H", 0.6667, 0.6667, 0.3566], ["H", 0.6667, 0.1667, 0.3566], ["H", 0.8333, 0.5, 0.3566], ["H", 0.0, 0.8333, 0.3566], ["H", 1.0, 0.3333, 0.3566], ["Ga", 0.0025, 0.5008, 0.9997], ["Ga", 0.1692, 0.8338, 0.0008], ["Ga", 0.0015, 0.0059, 0.0005], ["Ga", 0.1693, 0.3335, 0.9989], ["Ga", 0.3364, 0.6682, 0.9986], ["Ga", 0.3344, 0.1629, 0.9993], ["Ga", 0.5018, 0.5006, 0.9992], ["Ga", 0.6661, 0.8325, 0.9983], ["Ga", 0.5011, 0.0006, 0.9984], ["Ga", 0.6695, 0.3351, 0.9992], ["Ga", 0.8322, 0.6648, 0.0023], ["Ga", 0.8357, 0.1685, 0.9989], ["N", 0.1695, 0.6667, 0.0139], ["N", 0.336, 0.9989, 0.0145], ["N", 0.1696, 0.1688, 0.0142], ["N", 0.3352, 0.5004, 0.0133], ["N", 0.5012, 0.834, 0.0136], ["N", 0.5021, 0.3343, 0.0134], ["N", 0.6653, 0.6671, 0.0142], ["N", 0.8315, 0.9999, 0.0136], ["N", 0.6683, 0.1676, 0.0131], ["N", 0.8366, 0.5001, 0.0148], ["N", 0.0011, 0.8364, 0.0138], ["N", 0.0027, 0.3327, 0.0138], ["Ga", 0.1673, 0.6665, 0.0575], ["Ga", 0.3343, 0.0002, 0.0577], ["Ga", 0.1674, 0.1675, 0.0576], ["Ga", 0.3335, 0.5001, 0.0572], ["Ga", 0.5, 0.8336, 0.0571], ["Ga", 0.5004, 0.3336, 0.0572], ["Ga", 0.6657, 0.667, 0.0577], ["Ga", 0.8325, 0.9998, 0.0573], ["Ga", 0.6667, 0.1666, 0.0571], ["Ga", 0.8338, 0.4995, 0.058], ["Ga", 0.0005, 0.8342, 0.0577], ["Ga", 0.0004, 0.333, 0.0574], ["N", 0.0, 0.5, 0.0721], ["N", 0.1667, 0.8333, 0.0721], ["N", 0.0, 0.0, 0.0721], ["N", 0.1667, 0.3333, 0.0721], ["N", 0.3333, 0.6667, 0.0721], ["N", 0.3333, 0.1667, 0.0721], ["N", 0.5, 0.5, 0.0721], ["N", 0.6667, 0.8333, 0.0721], ["N", 0.5, 0.0, 0.0721], ["N", 0.6667, 0.3333, 0.0721], ["N", 0.8333, 0.6667, 0.0721], ["N", 0.8333, 0.1667, 0.0721], ["Ga", 0.0, 0.5, 0.1157], ["Ga", 0.1667, 0.8333, 0.1157], ["Ga", 0.0, 0.0, 0.1157], ["Ga", 0.1667, 0.3333, 0.1157], ["Ga", 0.3333, 0.6667, 0.1157], ["Ga", 0.3333, 0.1667, 0.1157], ["Ga", 0.5, 0.5, 0.1157], ["Ga", 0.6667, 0.8333, 0.1157], ["Ga", 0.5, 0.0, 0.1157], ["Ga", 0.6667, 0.3333, 0.1157], ["Ga", 0.8333, 0.6667, 0.1157], ["Ga", 0.8333, 0.1667, 0.1157], ["N", 0.1667, 0.6667, 0.13], ["N", 0.3333, 1.0, 0.13], ["N", 0.1667, 0.1667, 0.13], ["N", 0.3333, 0.5, 0.13], ["N", 0.5, 0.8333, 0.13], ["N", 0.5, 0.3333, 0.13], ["N", 0.6667, 0.6667, 0.13], ["N", 0.8333, 1.0, 0.13], ["N", 0.6667, 0.1667, 0.13], ["N", 0.8333, 0.5, 0.13], ["N", 0.0, 0.8333, 0.13], ["N", 1.0, 0.3333, 0.13], ["Ga", 0.1667, 0.6667, 0.1736], ["Ga", 0.3333, 1.0, 0.1736], ["Ga", 0.1667, 0.1667, 0.1736], ["Ga", 0.3333, 0.5, 0.1736], ["Ga", 0.5, 0.8333, 0.1736], ["Ga", 0.5, 0.3333, 0.1736], ["Ga", 0.6667, 0.6667, 0.1736], ["Ga", 0.8333, 1.0, 0.1736], ["Ga", 0.6667, 0.1667, 0.1736], ["Ga", 0.8333, 0.5, 0.1736], ["Ga", 0.0, 0.8333, 0.1736], ["Ga", 1.0, 0.3333, 0.1736], ["N", 0.0, 0.5, 0.1878], ["N", 0.1667, 0.8333, 0.1878], ["N", 0.0, 0.0, 0.1878], ["N", 0.1667, 0.3333, 0.1878], ["N", 0.3333, 0.6667, 0.1878], ["N", 0.3333, 0.1667, 0.1878], ["N", 0.5, 0.5, 0.1878], ["N", 0.6667, 0.8333, 0.1878], ["N", 0.5, 0.0, 0.1878], ["N", 0.6667, 0.3333, 0.1878], ["N", 0.8333, 0.6667, 0.1878], ["N", 0.8333, 0.1667, 0.1878], ["Ga", 0.0, 0.5, 0.2314], ["Ga", 0.1667, 0.8333, 0.2314], ["Ga", 0.0, 0.0, 0.2314], ["Ga", 0.1667, 0.3333, 0.2314], ["Ga", 0.3333, 0.6667, 0.2314], ["Ga", 0.3333, 0.1667, 0.2314], ["Ga", 0.5, 0.5, 0.2314], ["Ga", 0.6667, 0.8333, 0.2314], ["Ga", 0.5, 0.0, 0.2314], ["Ga", 0.6667, 0.3333, 0.2314], ["Ga", 0.8333, 0.6667, 0.2314], ["Ga", 0.8333, 0.1667, 0.2314], ["N", 0.1667, 0.6667, 0.2457], ["N", 0.3333, 1.0, 0.2457], ["N", 0.1667, 0.1667, 0.2457], ["N", 0.3333, 0.5, 0.2457], ["N", 0.5, 0.8333, 0.2457], ["N", 0.5, 0.3333, 0.2457], ["N", 0.6667, 0.6667, 0.2457], ["N", 0.8333, 1.0, 0.2457], ["N", 0.6667, 0.1667, 0.2457], ["N", 0.8333, 0.5, 0.2457], ["N", 0.0, 0.8333, 0.2457], ["N", 1.0, 0.3333, 0.2457], ["H", 0.3333, 1.0, 0.2684], ["H", 0.1667, 0.1667, 0.2684], ["H", 0.3333, 0.5, 0.2684], ["H", 0.5, 0.8333, 0.2684], ["H", 0.6667, 0.6667, 0.2684], ["H", 0.6667, 0.1667, 0.2684], ["H", 0.8333, 0.5, 0.2684], ["H", 0.0, 0.8333, 0.2684], ["H", 1.0, 0.3333, 0.2684], ["O", 0.5323, 0.3576, 0.9025], ["Sc", 0.9023, 0.766, 0.8059], ["Er", 0.3047, 0.3488, 0.7506], ["O", 0.1754, 0.194, 0.9008], ["Sc", 0.9929, 0.5378, 0.7541], ["O", 0.4957, 0.4878, 0.8469], ["O", 0.3322, 0.1516, 0.9594], ["O", 0.4983, 0.4891, 0.668], ["O", 0.9917, 0.4993, 0.6692], ["O", 0.22, 0.7501, 0.8499], ["O", 0.8363, 0.6708, 0.8489], ["O", 0.9908, 0.9743, 0.846], ["O", 0.8445, 0.5252, 0.7213], ["O", 0.0078, 0.3415, 0.9098], ["O", 0.5135, 0.3837, 0.732], ["O", 0.2955, 0.1665, 0.7773], ["Sc", 0.1704, 0.5074, 0.9334], ["O", 0.654, 0.1821, 0.7223], ["Er", 0.3502, 0.3058, 0.9325], ["O", 0.9494, 0.4403, 0.8442], ["Sc", 0.2869, 0.3813, 0.864], ["O", 0.6327, 0.3462, 0.7828], ["O", 0.4775, 0.0427, 0.8059], ["Sc", 0.012, 0.1697, 0.9317], ["Er", 0.155, 0.468, 0.698], ["Sc", 0.7711, 0.3365, 0.8162], ["O", 0.0097, 0.4879, 0.959], ["Er", 0.495, 0.1531, 0.7558], ["Er", 0.8054, 0.8485, 0.8714], ["O", 0.8563, 0.0361, 0.8998], ["O", 0.7542, 0.0593, 0.782], ["Er", 0.7258, 0.8627, 0.7627], ["O", 0.4052, 0.4596, 0.7908], ["O", 0.9153, 0.3678, 0.7835], ["Sc", 0.5086, 0.6695, 0.9308], ["O", 0.3292, 0.0945, 0.718], ["Er", 0.2826, 0.8402, 0.8064], ["O", 0.6523, 0.8259, 0.9568], ["Sc", 0.3443, 0.7186, 0.7517], ["O", 0.3325, 0.548, 0.73], ["Er", 0.1025, 0.1167, 0.8108], ["O", 0.6946, 0.3595, 0.9584], ["O", 0.1604, 0.8303, 0.9596], ["Sc", 0.33, 0.6871, 0.8752], ["Er", 0.1104, 0.4437, 0.8118], ["O", 0.0471, 0.8807, 0.7137], ["Sc", 0.8069, 0.3446, 0.6962], ["O", 0.0039, 0.0199, 0.6649], ["Er", 0.8523, 0.8571, 0.6951], ["O", 0.4868, 0.9893, 0.6674], ["O", 0.1687, 0.822, 0.6662], ["Sc", 0.6214, 0.9847, 0.815], ["O", 0.6713, 0.6619, 0.9033], ["O", 0.0281, 0.8441, 0.8944], ["O", 0.1223, 0.8864, 0.8033], ["O", 0.4855, 0.8242, 0.9051], ["Er", 0.1486, 0.9555, 0.7567], ["O", 0.3201, 0.6202, 0.6675], ["O", 0.5028, 0.9922, 0.9573], ["O", 0.5076, 0.5036, 0.9564], ["Sc", 0.1702, 0.0371, 0.8758], ["Er", 0.9018, 0.2288, 0.8697], ["O", 0.1874, 0.2755, 0.7074], ["Er", 0.0091, 0.6429, 0.8732], ["O", 0.6673, 0.8373, 0.6688], ["O", 0.3168, 0.901, 0.7551], ["O", 0.4845, 0.8345, 0.7182], ["O", 0.6578, 0.3407, 0.6674], ["Er", 0.9896, 0.8355, 0.9407], ["O", 0.1536, 0.6615, 0.7198], ["Sc", 0.0014, 0.676, 0.6912], ["O", 0.9675, 0.3634, 0.7256], ["Er", 0.665, 0.0194, 0.6957], ["O", 0.6924, 0.6779, 0.7898], ["O", 0.8425, 0.1724, 0.9568], ["O", 0.998, 0.016, 0.9588], ["O", 0.329, 0.1839, 0.6628], ["Sc", 0.688, 0.5133, 0.9348], ["Er", 0.3249, 0.8772, 0.9288], ["Sc", 0.5104, 0.6393, 0.8149], ["O", 0.3051, 0.5554, 0.8408], ["O", 0.9446, 0.9402, 0.7785], ["Er", 0.503, 0.6544, 0.6963], ["O", 0.8241, 0.6635, 0.9613], ["Er", 0.3244, 0.8962, 0.7007], ["O", 0.1795, 0.6266, 0.7819], ["Sc", 0.7028, 0.543, 0.7534], ["O", 0.4914, 0.7858, 0.7869], ["O", 0.6396, 0.8303, 0.8405], ["Sc", 0.6603, 0.5143, 0.8704], ["Sc", 0.4912, 0.3219, 0.6887], ["O", 0.177, 0.3329, 0.9565], ["O", 0.6307, 0.3463, 0.845], ["O", 0.3391, 0.6604, 0.957], ["Sc", 0.172, 0.1007, 0.6914], ["O", 0.9012, 0.632, 0.7755], ["O", 0.6887, 0.7024, 0.7269], ["Sc", 0.9118, 0.2064, 0.7563], ["O", 0.7257, 0.1604, 0.84], ["O", 0.8176, 0.1926, 0.6682], ["Er", 0.4617, 0.3198, 0.8132], ["O", 0.2864, 0.1954, 0.8439], ["Sc", 0.8439, 0.3535, 0.9327], ["Er", 0.6716, 0.0027, 0.93], ["O", 0.3405, 0.0265, 0.8933], ["O", 0.1803, 0.6616, 0.9053], ["O", 0.7131, 0.1911, 0.9032], ["O", 0.0907, 0.2777, 0.8425], ["O", 0.3327, 0.5144, 0.9023], ["O", 0.8293, 0.5077, 0.9044], ["Er", 0.5468, 0.1888, 0.8797], ["O", 0.0967, 0.2707, 0.7776], ["O", 0.8251, 0.0114, 0.7248], ["O", 0.8572, 0.6947, 0.667]]}, "definitions": "The barrier for holes is the channel's valence edge less the insulator's, and that for electrons is the insulator's conduction edge less the channel's. By our own rule, the glass's valence edge passes over one filled level for every 20 anions, which in oxides usually puts it 0.2 to 0.7 eV under the highest, and with nitrogen can put it further. Its conduction edge passes over up to as many empty levels that are spread over fewer than ten atoms.", "run_times": ["r²SCAN and HSE06 on the channel's crystal in our DFT code (4 atoms): 11 s on 16 vCPUs (Intel Xeon).", "melt, quench and vibrations of the glass with PET-MAD, 6 runs (100 atoms): 2,528 to 2,619 s each on 4 vCPUs (AMD EPYC).", "r²SCAN relaxation of the glass in our DFT code, 6 runs (100 atoms): 196 to 622 s each on 16 vCPUs (Intel Xeon).", "levels of the glass in our DFT code, once with HSE06 and twice with dielectric-dependent PBE0, 6 runs (100 atoms): 238 to 430 s each on 16 vCPUs (AMD EPYC, Intel Xeon).", "melt and quench of the insulator on the channel with PET-MAD, 10 runs (282 atoms): 744 to 2,513 s each on 16 vCPUs (AMD EPYC, Intel Xeon).", "r²SCAN relaxation of the stack in our DFT code, 10 runs (372 atoms): 472 to 1,473 s each on 16 vCPUs (AMD EPYC, Intel Xeon)."]}